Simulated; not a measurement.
{"title": "The resistivity that dilute Cu adds to Ru2Al3", "method": "Plane-wave PAW DFT in our DFT code, at 570 eV with a Fermi–Dirac smearing of 0.1 eV. In a small cell of 80 sites, r²SCAN relaxed each defect from one or more shaken starts with no symmetry, and the lowest end was searched for lower electronic and magnetic states in each functional but LAK, which is run without spin, and only where r²SCAN finds no moment. A moment that gains under 0.01 eV is dropped. That form, and up to two within 0.2 eV of it, were then relaxed with their symmetry held in a large cell of 245 sites at the crystal's own lattice, which chose between them. The resistivity is that of a lone defect in the infinite metal, to all orders in the large cell's self-consistent potential (on 3×3×3 k-points), and is averaged over its equivalent sites and orientations. One at.% is one defect for each 100 of the crystal's atoms. PBEsol, RPBE and LAK take the same structure, scaled to their own volume of the crystal. It's the cold, dilute limit, with no phonons, clusters or Kondo effect, and with no spin–orbit coupling unless that is named.", "our tests": "In our r²SCAN tests on about ten symmetric defects in six good metals, a denser mesh or a smearing of 0.04 eV changed the resistivity by at most 2%, and a cell of half the size by at most 4% (or 5% for one very weak scatterer). On 28 impurities' places, about twice as many fresh starts of the same kinds found nothing lower by more than about 0.01 eV, but other kinds of start often did. The functionals' spread is no bound on the error. Where H, B, C, N, O, F, P, S, Cl or Ar stands for a host atom, it was also searched from farther off that site. That found a lower form or pair at about one site in five, as their records say. Other guests had that search only in a few roomy hosts. About 600 of the searched sites also had a wider search in VASP, which led to a still lower form or pair at about 4% of them, so some of the rest probably have one too.", "lab check": "This method passed its lab check on elemental metals. The main method differed from the measured residual resistivities of 67 solutes and vacancies, in 12 elemental metals, by 30% on average, where our limit for passing is 35%. The 6 vacancies were off by a factor of 1.6 on average (5 too high), and the 12 solutes in cobalt by a factor of 1.6 on average (11 too low). The worst was a magnetic solute, too low by a factor of 4.9 in r²SCAN, but within a quarter in three other functionals. The main method differed from 6 less certain values, among them Ru's only two, by a factor of 2.3 on average. We found no measurement for Rh, Ir or a compound.", "host": {"formula": "Ru2Al3", "structure": "Os2Al3 type", "space group": "I4/mmm (139)", "a, b and c in r²SCAN, Å": [3.077, 3.077, 14.289]}, "defects": [{"defect": "Cu on the Al site 2a", "the added resistivity in the dilute limit, in µΩ·cm per at.%, as a mean over directions": {"r²SCAN": 29.0, "PBEsol": 28.3, "RPBE": 28.1, "LAK": 29.4}, "the methods' range, as % of their mean": 5, "that resistivity along each axis, in r²SCAN": {"a": 22.2, "c": 42.7}, "that resistivity from the small cell, in r²SCAN": {"relaxed": 29.5, "with the host's atoms left on their sites": 28.6}, "the relaxed defect, in r²SCAN": {"nearest atoms' distances from it, Å (and those of their sites in the perfect crystal)": ["8 Ru at 2.64 (2.65)", "2 Al at 2.74 (2.77)", "4 Al at 3.08 (3.08)"], "largest move of a host atom, Å": 0.03, "swelling of the crystal at a fixed number of sites, Å³, from the stress": -1.1, "Bader charge, e": 0.04, "host atoms' median Bader charges, e": {"Ru": -2.96}}, "search": {"starts": 1}}, {"defect": "Cu on the Al site 4e", "the added resistivity in the dilute limit, in µΩ·cm per at.%, as a mean over directions": {"r²SCAN": 17.2, "PBEsol": 16.3, "RPBE": 16.4, "LAK": 18.4}, "the methods' range, as % of their mean": 12, "that resistivity along each axis, in r²SCAN": {"a": 5.65, "c": 40.2}, "that resistivity from the small cell, in r²SCAN": {"relaxed": 18.3, "with the host's atoms left on their sites": 20.2}, "the relaxed defect, in r²SCAN": {"nearest atoms' distances from it, Å (and those of their sites in the perfect crystal)": ["4 Al at 2.53 (2.60)", "4 Ru at 2.61 (2.61)", "1 Ru at 2.84 (2.69)", "1 Al at 2.93 (2.95)", "4 Al at 3.06 (3.08)"], "largest move of a host atom, Å": 0.16, "distance from the site's middle, Å": 0.18, "swelling of the crystal at a fixed number of sites, Å³, from the stress": -2.3, "Bader charge, e": -0.53, "host atoms' median Bader charges, e": {"Ru": -2.95}}, "search": {"starts": 1}}, {"defect": "Cu on the Ru site", "the added resistivity in the dilute limit, in µΩ·cm per at.%, as a mean over directions": {"r²SCAN": 17.6, "PBEsol": 17.5, "RPBE": 17.8, "LAK": 18.0}, "the methods' range, as % of their mean": 3, "that resistivity along each axis, in r²SCAN": {"a": 10.3, "c": 32.2}, "that resistivity from the small cell, in r²SCAN": {"relaxed": 19.6, "with the host's atoms left on their sites": 25.6}, "the relaxed defect, in r²SCAN": {"nearest atoms' distances from it, Å (and those of their sites in the perfect crystal)": ["4 Al at 2.58 (2.55)", "4 Al at 2.69 (2.61)", "1 Ru at 2.87 (2.95)", "4 Ru at 3.02 (3.08)", "1 Al at 3.04 (2.94)"], "largest move of a host atom, Å": 0.1, "distance from the site's middle, Å": 0.07, "swelling of the crystal at a fixed number of sites, Å³, from the stress": -0.1}, "search": {"starts": 1}}], "where it sits": {"about": "Each place's energy over the lowest one's, in eV, with any host atom that it replaces returned to the crystal. Vibrations are left out, and this doesn't say how much dissolves. The energies depend on the host's chemical potentials, and are given at the two outer bounds, where one of its own point defects costs nothing. A compound that forms a second phase first can stop an eV or more short of either. A functional is left out if those defects lack it, or if in it they would form by themselves. A place that is lowest at both bounds is lowest at any composition, and otherwise these don't settle it.", "at the bound that is rich in Ru": {"on the Al site 2a": {"r²SCAN": 0.42, "PBEsol": 0.47, "RPBE": 0.42}, "on the Al site 4e": {"r²SCAN": 0.0, "PBEsol": 0.0, "RPBE": 0.0}, "on the Ru site": {"r²SCAN": 1.44, "PBEsol": 1.68, "RPBE": 1.56}}, "at the bound that is rich in Al": {"on the Al site 2a": {"r²SCAN": 2.54, "PBEsol": 2.43, "RPBE": 2.32}, "on the Al site 4e": {"r²SCAN": 2.11, "PBEsol": 1.96, "RPBE": 1.9}, "on the Ru site": {"r²SCAN": 0.0, "PBEsol": 0.0, "RPBE": 0.0}}, "halfway between those": {"on the Al site 2a": {"r²SCAN": 0.76, "PBEsol": 0.61, "RPBE": 0.59}, "on the Al site 4e": {"r²SCAN": 0.34, "PBEsol": 0.14, "RPBE": 0.17}, "on the Ru site": {"r²SCAN": 0.0, "PBEsol": 0.0, "RPBE": 0.0}}}, "series": ["The resistivity of Cu in place of an atom in conductors for wiring", "The resistivity of foreign atoms on the Al site 2a of Ru2Al3", "The resistivity of foreign atoms on the Al site 4e of Ru2Al3", "The resistivity of foreign atoms on the Ru site of Ru2Al3"], "structures, in r²SCAN": {"crystal": {"primitive vectors, Å": [[0.0, -3.0769, 0.0], [-3.0769, 0.0, 0.0], [1.5385, -1.5385, -7.1445]], "atoms, Å": ["Al 0 0 0", "Al 0 -3.0769 -2.7707", "Al -1.5385 -1.5385 -4.3738", "Ru 0 -3.0769 -5.6326", "Ru -1.5385 -1.5385 -1.5119"], "supercell, in primitive vectors": [[-1, 1, 2], [4, 3, -1], [-3, 3, -1]]}, "Cu on the Al site 2a": {"place in the crystal, Å": [0.0, 0.0, 0.0], "nearest atoms, from there": ["Cu 0 0 0", "Ru -1.536 -1.536 1.501", "Ru -1.536 -1.536 -1.501", "Ru 1.536 -1.536 -1.501", "Ru 1.536 1.536 1.501", "Ru 1.536 1.536 -1.501", "Ru -1.536 1.536 1.501", "Ru -1.536 1.536 -1.501", "Ru 1.536 -1.536 1.501", "Al 0 0 -2.736", "Al 0 0 2.736", "Al 0 -3.081 0", "Al -3.081 0 0", "Al 3.081 0 0", "Al 0 3.081 0", "Al 0 -3.076 2.767", "Al -3.076 0 -2.767", "Al -3.076 0 2.767", "Al 0 -3.076 -2.767", "Al 3.076 0 2.767", "Al 0 3.076 -2.767", "Al 0 3.076 2.767", "Al 3.076 0 -2.767", "Al 3.08 -3.08 0", "Al -3.08 3.08 0", "Al -3.08 -3.08 0", "Al 3.08 3.08 0"]}, "Cu on the Al site 4e": {"place in the crystal, Å": [0.0, -3.077, -2.771], "nearest atoms, from there": ["Cu 0 0 -0.175", "Ru 1.528 -1.528 1.286", "Ru -1.528 -1.528 1.286", "Ru -1.528 1.528 1.286", "Ru 1.528 1.528 1.286", "Al 1.479 -1.479 -1.597", "Al -1.479 -1.479 -1.597", "Al -1.479 1.479 -1.597", "Al 1.479 1.479 -1.597", "Al 0 0 2.753", "Ru 0 0 -3.019", "Al 0 -3.058 0.017", "Al -3.058 0 0.017", "Al 3.058 0 0.017", "Al 0 3.058 0.017", "Al 3.078 0 2.778", "Al 0 -3.078 2.778", "Al 0 3.078 2.778", "Al -3.078 0 2.778", "Ru 0 -3.068 -2.868", "Ru -3.068 0 -2.868", "Ru 3.068 0 -2.868", "Ru 0 3.068 -2.868", "Al 3.054 -3.054 0", "Al -3.054 3.054 0", "Al -3.054 -3.054 0", "Al 3.054 3.054 0"]}, "Cu on the Ru site": {"place in the crystal, Å": [0.0, -3.077, -5.633], "nearest atoms, from there": ["Cu 0 0 -0.074", "Al 1.551 -1.551 1.291", "Al -1.551 -1.551 1.291", "Al -1.551 1.551 1.291", "Al 1.551 1.551 1.291", "Al 1.59 1.59 -1.55", "Al 1.59 -1.59 -1.55", "Al -1.59 -1.59 -1.55", "Al -1.59 1.59 -1.55", "Ru 0 0 -2.939", "Al 0 0 2.963", "Ru 0 -3.022 -0.003", "Ru -3.022 0 -0.003", "Ru 3.022 0 -0.003", "Ru 0 3.022 -0.003", "Al 0 -3.072 2.876", "Al -3.072 0 2.876", "Al 3.072 0 2.876", "Al 0 3.072 2.876", "Ru 0 -3.075 -3.015", "Ru -3.075 0 -3.015", "Ru 3.075 0 -3.015", "Ru 0 3.075 -3.015", "Ru 3.068 -3.068 -0.001", "Ru -3.068 3.068 -0.001", "Ru -3.068 -3.068 -0.001", "Ru 3.068 3.068 -0.001"]}}, "run_times": ["r²SCAN relaxation of the perfect crystal in our DFT code (5 atoms): 13 s on 8 vCPUs (AMD EPYC).", "r²SCAN relaxations from several starts, without symmetry, in our DFT code, 3 runs (80 atoms): 615 to 1,565 s each on 16 vCPUs (Intel Xeon, Intel Xeon 6975P-C).", "r²SCAN search for lower electronic states in our DFT code, 3 runs (80 atoms): 252 to 687 s each on 16 vCPUs (AMD EPYC 9755, AMD EPYC 9R45, Intel Xeon 6975P-C).", "PBEsol stresses of the perfect crystal, for its volume, in our DFT code (5 atoms): 23 s on 8 vCPUs (AMD EPYC).", "PBEsol search for lower electronic states in our DFT code, 3 runs (80 atoms): 205 to 362 s each on 16 vCPUs (AMD EPYC 9755, Intel Xeon, Intel Xeon 6975P-C).", "RPBE stresses of the perfect crystal, for its volume, in our DFT code (5 atoms): 24 s on 8 vCPUs (AMD EPYC).", "RPBE search for lower electronic states in our DFT code, 3 runs (80 atoms): 118 to 345 s each on 16 vCPUs (AMD EPYC 9R45, Intel Xeon 6975P-C).", "r²SCAN relaxation in our DFT code, 3 runs (245 atoms): 158 to 842 s each on 16 vCPUs (AMD EPYC, Intel Xeon, Intel Xeon 6975P-C).", "r²SCAN residual resistivity in our DFT code, 9 runs (80 to 245 atoms): 85 to 705 s each on 16 vCPUs (AMD EPYC, AMD EPYC 9755, Intel Xeon, Intel Xeon 6975P-C).", "PBEsol residual resistivity in our DFT code, 3 runs (245 atoms): 302 to 658 s each on 16 vCPUs (AMD EPYC, Intel Xeon, Intel Xeon 6975P-C).", "RPBE residual resistivity in our DFT code, 3 runs (245 atoms): 234 to 606 s each on 16 vCPUs (AMD EPYC, Intel Xeon).", "LAK stresses of the perfect crystal, for its volume, in our DFT code (5 atoms): 39 s on 8 vCPUs (AMD EPYC).", "LAK residual resistivity in our DFT code, 3 runs (245 atoms): 311 to 1,059 s each on 16 vCPUs (AMD EPYC, Intel Xeon).", "r²SCAN single point on the perfect supercell in our DFT code, 2 runs (80 to 245 atoms): 13 to 44 s each on 16 vCPUs (AMD EPYC).", "PBEsol single point on the perfect supercell in our DFT code (245 atoms): 29 s on 16 vCPUs (AMD EPYC).", "RPBE single point on the perfect supercell in our DFT code (245 atoms): 34 s on 16 vCPUs (AMD EPYC).", "r²SCAN stresses of the perfect crystal, for its volume, in our DFT code (5 atoms): 41 s on 8 vCPUs (AMD EPYC)."]}